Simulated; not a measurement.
{"material": "amorphous SiO₂/largely crystalline HfO₂ with an oxide layer of 75% Lu and 25% Sr", "family": "dipole layers between amorphous silica and largely crystalline hafnia", "design": {"dopant": "Lu", "codopant": "Sr", "share": 25}, "added_cations_1e14_per_cm2": {"Lu": 5.44, "Sr": 1.81}, "method": "Learned potentials made this structure. NEP89 quenched the two films, and PET-MAD relaxed them, and then, with every mass set to 25 u, melted the middle of the stack at 5000 K, held it at 3200 K for 4.5 ps, cooled it to 1400 K in 9 ps and then to 100 K, and relaxed it. r²SCAN at 500 eV (PAW, Γ point, dipole correction) then relaxed it for up to 12 steps, towards 0.12 eV/Å. Atoms tagged 0 stayed where the potentials put them, and those tagged 2 moved as one body. The undoped stacks' and crystalline oxides' values were calculated beforehand in the DFT code, with the same PAW files. A threshold shift is the vacuum step of a blank, which is the same stack with a layer of HfO₂, less this stack's.", "check_against_measurements": "This method missed its check: for six elements, differences between mean shifts were 0.32 V off, where 0.25 was allowed and predicting no change gives 0.44. That supports a large change's direction, and not its size. The other quantities are unchecked. No measured shift was compared for Lu. Measured with Sr alone, in other stacks: the most negative of five caps of unknown dose (Kirsch et al., Applied Physics Letters, 2008), whose shifts were 0.25 to 0.6 V in size (Sivasubramani et al., VLSI Symposium 2007).", "limits": "There is no silicon channel, gate metal or fixed charge, and the layer was put at the interface by hand. The potentials have no explicit long-range electrostatics. PET-MAD's energies favour large dipoles more than r²SCAN's do, so it probably exaggerates differences between layers. The slab's free faces can set its gap. The melt's height is fixed by an assumed volume for each oxide, which the added thickness mostly repeats.", "note": "This is one small glass. Its step scatters from glass to glass by 0.6 to 1.2 V, depending on the layer, so only the mean of many is a prediction. A state's shares are as the DFT code divides it among the atoms, and another division would give other shares.", "zero_of_the_shifts": "The blank only adds HfO₂ to HfO₂, which should shift nothing, yet its vacuum step lies 0.26 ± 0.05 V from that of the stack with no layer, for an unknown cause. So the zero of these shifts is unsure by about that much, and those from the blank were mostly more negative than the measured ones.", "threshold_shift_of_all_cells_V": {"mean": -0.418, "standard_error": 0.079, "cells": 126, "mean_from_the_stack_with_no_layer": -0.154}, "r2SCAN": {"vacuum_step_hafnia_less_silica_eV": -1.258, "slab_gap_eV": 4.393, "highest_filled_state_shares": {"Si": 0.0, "O": 0.88, "Hf": 0.04, "Lu": 0.07, "Sr": 0.01}, "lowest_empty_state_shares": {"Si": 0.0, "O": 0.4, "Hf": 0.6, "Lu": 0.0, "Sr": 0.0}, "threshold_shift_V": -0.717, "largest_force_left_eV_per_angstrom": 0.109, "dopants": {"Lu": {"effective_coordination_number": 5.21, "oxygen_bond_angstrom": 2.191, "share_of_its_oxygens_on_Si": 0.58, "share_of_its_oxygens_on_Hf": 0.54}, "Sr": {"effective_coordination_number": 6.6, "oxygen_bond_angstrom": 2.669, "share_of_its_oxygens_on_Si": 0.38, "share_of_its_oxygens_on_Hf": 0.69}}, "Si_O_Si_bridges": 40, "oxygens_on_one_Si": 16, "O_O_bonds": 0}, "structure_from_the_learned_potentials": {"cell_angstrom": [10.5, 10.5, 29.0], "elements": "Si Si O O O Si O Si Si O O Si O O Si O O O O O O Si O O Si Si Si Si O O O Si O O O O Si O Si O O O O O Si O O O Si O O Si O Si O O Si O O O Si O Si O O O O O Si O Si O O O O Hf O Hf O Hf O O Hf O Hf Hf O O Hf O O O Hf O Hf O Hf O O O Hf O Hf O Hf Hf O Hf O O O O O O O O O O O O Hf O O O O Hf Hf O O Hf O O O Hf Hf Hf O Hf O O Hf O O O O O Lu O O O O Sr Lu Lu O Sr Lu O O O Lu O Lu", "tags": "0110110001000111101101101011110110011101111111001001001110100000110001002121111122221222211212122111112211122121112121212212121212222122211122111111111111111111111", "positions_angstrom": [[5.265, 9.789, 6.22], [7.517, 5.777, 9.256], [9.245, 0.081, 14.498], [4.364, 3.748, 6.625], [6.657, 2.372, 16.08], [10.442, 3.652, 15.517], [2.082, 4.79, 7.276], [4.171, 7.804, 8.234], [0.012, 1.104, 6.947], [4.339, 8.12, 9.794], [4.382, 6.175, 7.953], [0.307, 8.926, 5.956], [2.952, 1.602, 7.43], [0.524, 6.73, 10.031], [8.269, 9.496, 10.605], [10.115, 2.312, 11.466], [6.76, 10.084, 13.991], [5.263, 8.869, 7.598], [10.467, 3.254, 13.937], [8.537, 9.276, 12.221], [6.665, 4.502, 8.746], [5.742, 8.044, 10.605], [1.808, 2.93, 9.171], [0.81, 10.486, 6.059], [0.762, 7.89, 11.163], [8.231, 9.89, 6.193], [5.093, 7.046, 13.477], [5.333, 2.627, 15.166], [0.343, 4.702, 11.574], [0.604, 9.529, 10.918], [0.596, 0.721, 8.445], [8.629, 1.789, 11.066], [5.285, 10.239, 16.09], [3.448, 6.298, 5.584], [4.139, 8.991, 5.294], [8.763, 0.446, 10.17], [2.216, 9.885, 11.18], [7.599, 2.686, 10.229], [2.056, 1.378, 8.763], [4.111, 8.072, 14.354], [9.067, 8.339, 9.805], [4.011, 5.936, 12.934], [8.654, 5.43, 10.377], [2.825, 10.377, 12.559], [10.256, 5.285, 10.18], [2.409, 8.158, 11.37], [1.498, 8.148, 5.165], [10.365, 4.466, 8.752], [8.149, 10.479, 13.286], [6.758, 9.815, 5.534], [2.825, 8.132, 7.375], [6.153, 3.253, 9.679], [8.307, 6.558, 8.045], [2.994, 7.885, 5.768], [6.506, 6.756, 10.043], [2.667, 0.383, 9.932], [0.575, 3.293, 12.388], [8.932, 0.849, 6.584], [6.368, 6.723, 14.372], [9.318, 9.075, 5.266], [3.603, 5.219, 6.845], [0.397, 2.699, 6.837], [4.455, 2.186, 7.232], [5.073, 0.924, 6.395], [5.24, 3.615, 10.926], [5.498, 7.986, 12.185], [5.297, 2.321, 8.631], [10.45, 8.149, 7.374], [1.056, 3.74, 7.946], [6.67, 9.353, 10.366], [9.045, 8.014, 8.204], [8.076, 9.159, 7.626], [1.976, 5.67, 23.776], [4.98, 1.825, 13.815], [8.972, 5.67, 23.772], [8.882, 8.667, 18.106], [3.682, 9.007, 17.893], [3.688, 5.373, 19.394], [7.317, 4.592, 18.058], [6.784, 0.444, 19.656], [8.965, 2.861, 23.832], [1.971, 0.42, 23.782], [0.223, 1.712, 23.41], [0.227, 0.458, 21.826], [8.935, 3.448, 18.387], [8.979, 9.549, 22.312], [8.977, 0.421, 23.783], [0.222, 3.184, 22.023], [3.724, 6.96, 23.408], [7.425, 2.292, 19.115], [5.018, 6.912, 19.577], [5.474, 8.11, 23.835], [7.006, 5.771, 19.697], [5.47, 0.42, 23.768], [0.842, 6.373, 16.558], [7.232, 0.453, 21.825], [1.975, 4.298, 22.304], [8.941, 4.868, 20.12], [1.831, 4.376, 20.136], [1.955, 9.622, 20.197], [5.646, 3.196, 18.144], [5.418, 9.554, 20.237], [8.97, 4.295, 22.306], [7.21, 5.706, 21.826], [0.515, 5.95, 19.741], [3.681, 8.494, 19.763], [10.389, 10.095, 17.672], [5.467, 4.3, 22.308], [1.976, 2.862, 23.832], [0.099, 4.668, 18.182], [1.974, 8.112, 23.834], [4.923, 5.174, 17.542], [1.425, 3.397, 16.283], [10.454, 7.295, 18.292], [7.229, 8.43, 22.023], [10.405, 2.227, 19.3], [5.469, 5.668, 23.786], [9.088, 9.825, 20.037], [3.712, 0.451, 21.82], [2.349, 5.715, 17.763], [5.475, 9.542, 22.305], [5.467, 2.86, 23.832], [2.308, 6.943, 19.966], [3.725, 8.427, 22.015], [0.785, 8.044, 15.405], [3.719, 1.711, 23.402], [1.592, 3.104, 18.382], [3.721, 3.174, 22.007], [10.002, 5.252, 15.559], [7.223, 6.96, 23.41], [0.227, 8.43, 22.013], [0.229, 5.708, 21.821], [7.217, 3.18, 22.013], [0.426, 0.267, 19.539], [0.227, 6.964, 23.404], [1.976, 9.548, 22.306], [3.728, 5.704, 21.824], [3.739, 0.406, 17.228], [3.548, 3.423, 18.57], [7.55, 7.372, 18.78], [7.22, 1.714, 23.404], [8.979, 8.11, 23.835], [5.494, 4.323, 20.069], [2.169, 5.815, 15.113], [8.28, 8.534, 16.224], [5.179, 1.226, 18.633], [4.371, 10.252, 14.055], [0.269, 7.394, 12.613], [7.95, 1.368, 12.484], [2.149, 3.086, 12.495], [4.238, 2.417, 16.41], [5.741, 7.611, 16.734], [7.354, 0.228, 15.987], [4.128, 3.725, 12.635], [2.622, 0.097, 15.548], [8.742, 7.25, 14.122], [2.218, 7.252, 13.627], [7.406, 10.127, 18.023], [9.447, 2.807, 16.498], [4.956, 4.134, 14.69], [0.568, 10.11, 15.667], [2.024, 1.134, 18.296], [3.42, 4.516, 16.182]]}, "structure_after_r2SCAN": {"cell_angstrom": [10.5, 10.5, 29.0], "elements": "Si Si O O O Si O Si Si O O Si O O Si O O O O O O Si O O Si Si Si Si O O O Si O O O O Si O Si O O O O O Si O O O Si O O Si O Si O O Si O O O Si O Si O O O O O Si O Si O O O O Hf O Hf O Hf O O Hf O Hf Hf O O Hf O O O Hf O Hf O Hf O O O Hf O Hf O Hf Hf O Hf O O O O O O O O O O O O Hf O O O O Hf Hf O O Hf O O O Hf Hf Hf O Hf O O Hf O O O O O Lu O O O O Sr Lu Lu O Sr Lu O O O Lu O Lu", "tags": "0110110001000111101101101011110110011101111111001001001110100000110001002121111122221222211212122111112211122121112121212212121212222122211122111111111111111111111", "positions_angstrom": [[5.265, 9.789, 6.22], [7.495, 5.786, 9.247], [8.969, 0.103, 14.47], [4.364, 3.748, 6.625], [6.314, 2.4, 16.025], [10.066, 3.652, 15.368], [2.082, 4.79, 7.276], [4.171, 7.804, 8.234], [0.012, 1.104, 6.947], [4.269, 8.116, 9.792], [4.382, 6.175, 7.953], [0.307, 8.926, 5.956], [2.952, 1.602, 7.43], [0.447, 6.747, 9.922], [8.169, 9.52, 10.55], [10.047, 2.325, 11.341], [6.501, 10.163, 13.864], [5.263, 8.869, 7.598], [10.177, 3.25, 13.797], [8.372, 9.319, 12.176], [6.665, 4.502, 8.746], [5.685, 8.044, 10.571], [1.815, 2.93, 9.17], [0.81, 10.486, 6.059], [0.59, 7.942, 11.034], [8.231, 9.89, 6.193], [4.864, 7.066, 13.391], [5.03, 2.669, 15.063], [0.313, 4.727, 11.536], [0.484, 9.583, 10.779], [0.596, 0.721, 8.445], [8.557, 1.797, 11.002], [4.971, 10.283, 15.995], [3.448, 6.298, 5.584], [4.139, 8.991, 5.294], [8.665, 0.461, 10.095], [2.086, 9.88, 11.099], [7.52, 2.712, 10.22], [2.056, 1.378, 8.763], [3.88, 8.114, 14.234], [9.007, 8.341, 9.814], [3.772, 5.993, 12.816], [8.616, 5.434, 10.378], [2.587, 10.387, 12.505], [10.215, 5.3, 10.15], [2.247, 8.169, 11.286], [1.498, 8.148, 5.165], [10.365, 4.466, 8.752], [7.928, 10.517, 13.219], [6.758, 9.815, 5.534], [2.825, 8.132, 7.375], [6.101, 3.286, 9.672], [8.307, 6.558, 8.045], [2.994, 7.885, 5.768], [6.472, 6.767, 10.016], [2.666, 0.358, 9.896], [0.437, 3.294, 12.327], [8.932, 0.849, 6.584], [6.092, 6.691, 14.324], [9.318, 9.075, 5.266], [3.603, 5.219, 6.845], [0.397, 2.699, 6.837], [4.455, 2.186, 7.232], [5.073, 0.924, 6.395], [5.15, 3.693, 10.875], [5.428, 7.977, 12.143], [5.297, 2.321, 8.631], [10.45, 8.149, 7.374], [1.056, 3.74, 7.946], [6.581, 9.361, 10.285], [9.045, 8.014, 8.204], [8.076, 9.159, 7.626], [1.499, 5.644, 23.604], [4.756, 1.884, 13.69], [8.495, 5.644, 23.601], [8.453, 8.625, 17.965], [3.267, 9.009, 17.732], [3.232, 5.353, 19.246], [6.886, 4.578, 17.908], [6.338, 0.422, 19.507], [8.488, 2.835, 23.66], [1.494, 0.394, 23.61], [-0.254, 1.686, 23.238], [-0.25, 0.432, 21.655], [8.5, 3.442, 18.227], [8.501, 9.523, 22.141], [8.5, 0.395, 23.612], [-0.255, 3.158, 21.852], [3.247, 6.934, 23.237], [7.02, 2.248, 18.948], [4.559, 6.891, 19.445], [4.996, 8.084, 23.664], [6.535, 5.752, 19.531], [4.992, 0.393, 23.597], [0.464, 6.379, 16.402], [6.754, 0.427, 21.654], [1.498, 4.271, 22.133], [8.484, 4.836, 19.953], [1.377, 4.345, 19.97], [1.493, 9.605, 20.026], [5.23, 3.184, 18.006], [4.948, 9.539, 20.071], [8.492, 4.269, 22.135], [6.733, 5.68, 21.654], [0.066, 5.918, 19.576], [3.218, 8.47, 19.596], [9.928, 10.076, 17.539], [4.99, 4.274, 22.137], [1.499, 2.836, 23.661], [-0.323, 4.644, 18.01], [1.497, 8.086, 23.663], [4.506, 5.172, 17.434], [1.035, 3.395, 16.135], [10.015, 7.259, 18.122], [6.751, 8.404, 21.852], [9.964, 2.205, 19.14], [4.992, 5.642, 23.615], [8.638, 9.788, 19.891], [3.235, 0.425, 21.649], [1.935, 5.733, 17.61], [4.998, 9.515, 22.134], [4.989, 2.834, 23.661], [1.843, 6.922, 19.812], [3.248, 8.4, 21.844], [0.477, 8.069, 15.287], [3.242, 1.684, 23.23], [1.152, 3.063, 18.217], [3.244, 3.148, 21.836], [9.633, 5.251, 15.391], [6.746, 6.933, 23.239], [-0.25, 8.404, 21.842], [-0.249, 5.681, 21.65], [6.739, 3.154, 21.842], [-0.033, 0.254, 19.383], [-0.25, 6.938, 23.232], [1.498, 9.522, 22.135], [3.251, 5.677, 21.653], [3.37, 0.409, 17.098], [3.096, 3.41, 18.37], [7.102, 7.346, 18.631], [6.742, 1.688, 23.233], [8.502, 8.084, 23.664], [5.037, 4.288, 19.92], [1.808, 5.814, 14.958], [7.889, 8.51, 16.089], [4.733, 1.243, 18.537], [4.121, 10.31, 13.962], [0.044, 7.457, 12.466], [7.863, 1.408, 12.417], [1.992, 3.04, 12.52], [3.886, 2.414, 16.25], [5.37, 7.628, 16.596], [7.052, 0.265, 15.898], [3.946, 3.789, 12.542], [2.328, 0.12, 15.396], [8.436, 7.25, 13.985], [1.955, 7.3, 13.541], [6.962, 10.08, 17.894], [9.056, 2.803, 16.33], [4.65, 4.183, 14.621], [0.279, 10.135, 15.596], [1.581, 1.095, 18.096], [3.027, 4.498, 16.053]]}, "run_times": ["melt and quench of 2 cells with the learned potential PET-MAD, 64 runs (163 atoms): 2,035 to 5,457 s each on 4 vCPUs (AMD EPYC, Intel Xeon).", "r²SCAN relaxation, 127 runs (163 atoms): 138 to 1,285 s each on 16 vCPUs (AMD EPYC, Intel Xeon).", "HSE06 single point, 4 runs (163 atoms): 678 to 1,212 s each on 16 vCPUs (Intel Xeon)."]}